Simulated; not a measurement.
{"formula": "AlN", "space_group": "P6_3mc", "property": "point defect", "of": {"defect": "P on Al's site"}, "method": {"name": "r²SCAN supercell at one k-point, searched from several starting structures in PBEsol, corrected for its size, and set against HSE06's band edges, with the energies of the states that are stable or nearly so from a larger supercell of 156 atoms", "program": "VASP 6.6.1, with our DFT code for the band edges and the permittivity, and pydefect 0.10.1 for the correction", "known_error": "This sort of defect wasn't checked systematically, but donors' levels deeper than 0.1 eV were 0.4 eV from measured ones on average, and anion vacancies' 0.6 eV; formation energies were 0.5 eV off for Schottky and Frenkel pairs, nearly all in halides, and a like calculation of neutral oxygen vacancies was 0.8 eV off; those tests had no larger supercell."}, "notes": ["Charges from +2 to −4 were calculated, in a supercell of 64 atoms whose images lie 9.6 Å apart. There, at one mean-value k-point, away from Γ, VASP relaxed 27 defect structures with PBEsol, and then, with r²SCAN, the best at each charge that the defect held. A relaxation stops, often at its first step in the second functional, once it is predicted to gain under 4 meV more in the first or 8 meV in the second, and that gain is counted. One that runs out of steps may have up to 50 meV left. The size correction (after Kumagai and Oba) uses a static permittivity of 7.7 to 9.1 by axis.", "The remaining notes are on the crystal's structure and ground state.", "The gap in r²SCAN is typically 20 to 30% too narrow, by our tests."], "caution": "The crystal's structure or ground state is in some doubt; see the notes after the results.", "structure": {"cell": {"a": 3.107, "c": 4.979}, "sites": [["Al", "2b", "1/3", "2/3", 0], ["N", "2b", "1/3", "2/3", 0.3816]], "relaxed_in": "r²SCAN", "starting_structure": "a measured one from the Crystallography Open Database"}, "values": {"host_band_gap_eV": 5.6, "stable_charges": [2, 0, -2], "transition_levels": [{"charges": "+2/0", "above_valence_band_eV": 4.08, "below_conduction_band_eV": 1.52}, {"charges": "0/-2", "above_valence_band_eV": 4.8, "below_conduction_band_eV": 0.8}], "formation_energy_with_fermi_level_at_valence_band_top_eV": {"+2": -4.4, "+1": 0.37, "0": 3.76, "-1": 8.66, "-2": 13.36, "-3": 19.02, "-4": 24.64}, "formation_energy_with_fermi_level_in_mid_gap_eV": 1.2, "growth_for_these_energies": {"favours_the_defect": "most", "chemical_potentials_from_elements_at_0_K_eV": {"P": 0.0, "Al": -2.23}, "in_equilibrium_with": ["N₂ gas at 1000 K and 1 bar", "elemental P"]}, "capture_of_a_carrier": {"charge_before": -2, "captures": "hole", "zero_phonon_line_eV": 4.7, "relaxation_energy_eV": 0.84, "mean_phonon_energy_meV": 70, "huang_rhys_factor": 12.0, "classical_barrier_to_nonradiative_capture_eV": 4.42, "emission_peak_if_radiative_eV": 3.85, "emission_width_at_300_K_eV": 0.61}}, "ground_state": {"method": "r²SCAN", "program": "our DFT code", "energy_above_hull_meV_per_atom": 0, "magnetic_order": "none"}, "notes_on_the_results": {"notes": ["Aligned by the mean electrostatic potential, HSE06's valence-band top lies 0.67 eV below r²SCAN's, and its conduction-band bottom 0.02 eV above r²SCAN's, whose gap is 4.91 eV with the supercell's settings. Unless it is said below, a deep level stays put while those edges move, so its depth changes by that edge's shift.", "With r²SCAN, VASP also relaxed the states that are stable or nearly so in a larger supercell, of 156 atoms whose images lie 12.3 Å apart, and corrected them likewise. That changed their energies by −0.04 eV at +2, −0.03 eV at +1, +0.16 eV at 0, +0.12 eV at −1, +0.15 eV at −2, +0.14 eV at −3 and +0.27 eV at −4. The results include those changes, while the structures, the relaxation that follows a capture and any other state's energy are the first cell's. Counting from the valence-band top, the first cell alone gave (+2/0) at 3.98 eV; (0/−2) at 4.80 eV; (−2/−4) at 5.58 eV.", "The level (+2/0) takes more than one electron at once (negative U), and there the charge +1 lies 0.69 eV higher. The level (0/−2) takes more than one electron at once (negative U), and there the charge −1 lies 0.10 eV higher.", "At a charge of +2, it has 4 N at 1.69 Å, where Al had 4 N at 1.89 Å. At a charge of 0, it has 3 N at 1.77 Å, where Al had 4 N at 1.89 Å (of which 1 N is now 2.82 Å away), and one N atom has moved 0.8 Å away from the defect's site. At a charge of −2, it has 2 N at 1.84 Å, where Al had 4 N at 1.89 Å (of which 2 N are now 2.66 to 2.87 Å away), and lies 0.6 Å off the site, and one N atom has moved 0.8 Å away from the defect's site.", "At a charge of −4 it or the atoms near it can rearrange, but the best such structure that was found misses being stable by 0.08 eV where it comes nearest: it has 1 N at 1.89 Å, where Al had 4 N at 1.89 Å (of which 3 N are now 2.43 to 2.91 Å away), and lies 0.8 Å off the site, and one N atom has moved 0.8 Å away from the defect's site.", "At a charge of −2 the defect can capture a hole from the valence-band top, which frees 4.70 eV. The atoms then move, by 1.5 amu^½ Å in mass-weighted distance, and give 0.84 eV to phonons, so the emission peaks at 3.85 eV. Of that relaxation, 0.22 eV is the correction for the cell's size, mostly for the ions' polarisation beyond it. The motion and its forces are only those within the cell. By the forces that set off that motion, the phonons' mean energy is 70 meV, and so the Huang–Rhys factor is 12. That makes the band 0.57 eV wide at half its height in the cold, and 0.61 eV at 300 K. The two states' parabolas cross 4.4 eV up, which is the classical barrier to capture without light. Any error in HSE06's gap passes into these energies. This capture is at the level (−1/−2), 4.70 eV above the valence-band top and 0.90 eV below the conduction-band bottom. That isn't among the levels above, since the state at a charge of −1 misses being stable by 0.10 eV where it comes nearest. In that state, with one unpaired electron and 74% of the atoms' spin on one P and one N, it has 2 N at 1.78 Å, where Al had 4 N at 1.89 Å (of which 2 N are now 2.50 to 2.71 Å away), and lies 0.5 Å off the site, and one N atom has moved 0.8 Å away from the defect's site. Stiff modes rule the phonons' mean energy, so the Huang–Rhys factor is a lower bound. In our tests in GaN, this method's emission peaks were 0.15 to 0.9 eV too low.", "N₂ is taken as no richer than at 1000 K and 1 bar, and all else is at 0 K. With the Fermi level less than 2.20 eV above the valence-band top its energy is below zero, so it would form until it had pushed the Fermi level back.", "The size correction reaches 3.5 eV in the first supercell, so the energy at a charge of −3 and −4 is less sure. Only the nearest neighbours are listed, so longer bonds may be left out. HSE06 often makes so wide a gap too narrow, by a few tenths of an eV or, in the widest, by over 2 eV, so levels may lie further from one edge or both than is given, and one just inside the true gap may be missed. The edges' error also passes into the formation energies of charged states, and of those with a shallow or localised carrier.", "The functionals r²SCAN, HSE06 and DD-RSH-CAM agree that this defect can turn positive (a donor level) or negative (an acceptor level), but not on its charges: in r²SCAN it is stable at a charge of +2, 0 and −2; in HSE06 and DD-RSH-CAM at +2, 0, −2 and −4. A level counts here however deep it is, and needn't dope the crystal. Further charges may be stable in DD-RSH-CAM. Of the levels that can be compared, (0/−2) differs most: r²SCAN, HSE06 and DD-RSH-CAM put it 86%, 85% and 83% of the way up their gaps, and differ by 3% of the gap. These results aren't independent: each hybrid starts from r²SCAN's structures and spins and tries no other charge, and r²SCAN takes HSE06's band edges.", "Across a series of dopants on Al's site in this crystal, r²SCAN, HSE06 and DD-RSH-CAM mostly agree on the trend of the levels that all three give as values. Among 11 dopants, 52 pairs of those levels have the same charges and lie at least 5% of the gap apart in some functional, and all three put 49 of these pairs in the same order. That leaves out any level that one of them doesn't settle, on which they may agree less. On whether a dopant can turn positive, negative, both or neither anywhere in the gap, they agree for 10 of the 13 whose stable charges all three give.", "The remaining notes are on the crystal's structure and ground state.", "Only estimates put some other structures of this formula higher, so one may still be lower. They rest partly on a stored DFT result in our DFT code's r²SCAN, and partly on structures that a learned potential relaxed, and DFT didn't."]}, "run_times": {"this_property": ["Our DFT code, r²SCAN single point (4 atoms, 320 k-points): 4 s on 4 vCPUs (AMD EPYC).", "Our DFT code, HSE06 single point (4 atoms, 144 k-points): 3 s on 16 vCPUs (AMD EPYC).", "Our DFT code, r²SCAN single point with band energies (4 atoms, 600 k-points, bands at 4 k-points): 4 s on 4 vCPUs (AMD EPYC).", "Our DFT code, r²SCAN DFPT Γ-point phonons, permittivity and Born charges with their ground state (4 atoms, 320 k-points, further k-points of its own for the field's response): 8 s on 4 vCPUs (Intel Xeon).", "pydefect, finite-size charge corrections, 36 runs: 1 to 5 s each on 4 vCPUs, summing to 84 s.", "Its runs, timed or not, include those on the perfect crystal, and any on an element, but not those behind its hull of competing phases."]}}